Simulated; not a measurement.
{"formula": "SrCaGaGe", "space_group": "Amm2", "property": "relaxed structure and formation energy", "method": {"name": "r²SCAN", "program": "dft", "known_error": "On alloys and other crystals with few anions or none in our tests, it missed measured formation enthalpies by 0.05 eV per atom and volumes by 1.5% on average. Its competing phases and elements may have used any of our builds. Put on one zero, their energies agreed within 0.13 meV per atom in nine of ten, but about one magnetic run in fifty ended in another state."}, "notes": ["A learned potential took the relaxation's first steps, and DFT finished it. No distortion of lower symmetry was looked for, except any that an order of spins or orbitals brings, so the crystal may be unstable against one.", "The hull is built from a list of measured and predicted phases of these elements, in the same method. Most of those were relaxed by a learned potential and then loosely by DFT, which in a few left the potential's cell as it was.", "The states at the Fermi level are averaged over about 0.1 eV.", "The formation energy is relative to fcc Sr (ferromagnetic in r²SCAN, unlike the real metal; the moments lower that metal by about 8 meV per Sr atom), fcc Ca, α-Ga and diamond Ge.", "Our list of phases has no other structure of this formula, so none was compared."], "structure": {"cell": {"a": 4.21, "b": 4.576, "c": 11.51}, "sites": [["Sr", "2a", 0, 0, 0], ["Ca", "2b", 0.5, 0, 0.2769], ["Ga", "2a", 0, 0, 0.7118], ["Ge", "2b", 0.5, 0, 0.5778]], "relaxed_in": "r²SCAN", "before_relaxation": {"source": "a calculated one from the Alexandria database", "space_group": "Amm2", "cell": {"a": 4.245, "b": 4.59, "c": 11.55}, "sites": [["Sr", "2a", 0, 0, 0], ["Ca", "2b", 0.5, 0, 0.278], ["Ga", "2a", 0, 0, 0.713], ["Ge", "2b", 0.5, 0, 0.5764]]}}, "values": {"formation_energy_eV_per_atom": -0.662, "energy_above_hull_meV_per_atom": 32, "cohesive_energy_eV_per_atom": 3.31, "band_gap_eV": 0.0, "states_at_fermi_level_per_eV_per_atom": 0.28, "unenhanced_sommerfeld_coefficient_mJ_per_K2_per_mol_of_atoms": 0.66, "density_g_per_cm3": 4.05, "volume_Å3_per_atom": 27.71, "magnetic_order": "none", "dimensions_of_bonding": 3, "is_polar": true, "nearest_neighbours_Å": {"Ga–Ge": 2.61, "Ca–Ga": 3.2, "Sr–Ge": 3.24}, "neighbours": {"Sr": "4 Ge at 3.24 Å, 3 Ga (1 at 3.32 and 2 at 3.34 Å) and 6 Ca (2 at 3.82 and 4 at 4.03 Å)", "Ca": "4 Ga at 3.20 Å, 3 Ge (2 at 3.24 and 1 at 3.46 Å) and 6 Sr (2 at 3.82 and 4 at 4.03 Å)", "Ga": "2 Ge at 2.61 Å (108° apart), 4 Ca at 3.20 Å and 3 Sr (1 at 3.32 and 2 at 3.34 Å)", "Ge": "2 Ga at 2.61 Å (108° apart), 4 Sr at 3.24 Å and 3 Ca (2 at 3.24 and 1 at 3.46 Å)"}, "lowest_mixture_of_other_formulas": [{"formula": "Ca2GaGe", "space_group": "Amm2", "share_of_atoms": 0.333, "formation_energy_eV_per_atom": -0.7, "structure_is_by_analogy": true}, {"formula": "Sr3Ga2Ge2", "space_group": "Immm", "share_of_atoms": 0.292, "formation_energy_eV_per_atom": -0.697, "structure_is_by_analogy": true}, {"formula": "SrCaGe", "space_group": "Pnma", "share_of_atoms": 0.25, "formation_energy_eV_per_atom": -0.728, "structure_is_from": "the Materials Project"}, {"formula": "SrGa2", "space_group": "P6/mmm", "share_of_atoms": 0.125, "formation_energy_eV_per_atom": -0.602, "structure_is_from": "the Materials Project"}], "energy_above_that_mixture_meV_per_atom": 32}, "notes_on_the_results": {"notes": ["No moments survive from a start with parallel spins."]}, "run_times": {"relaxation_and_ground_state": ["The learned potential PET-MAD, first guess at the structure, which DFT may not use (4 atoms): 16 s on 4 vCPUs (Intel Xeon).", "r²SCAN single point, 3 runs (4 atoms): from 6 s (270 k-points, light settings) to 10 s (270 k-points, spin-polarised, light settings) on 4 vCPUs (AMD EPYC), summing to 25 s.", "r²SCAN relaxation (4 atoms, 320 k-points, 6 steps): 19 s on 4 vCPUs (AMD EPYC).", "r²SCAN relaxation (4 atoms, 1,760 k-points, 6 steps): 23 s on 16 vCPUs (AMD EPYC).", "r²SCAN single point with band energies (4 atoms, 400 k-points, bands at 304 k-points): 18 s on 4 vCPUs (AMD EPYC).", "Together these used 11 vCPU-minutes."]}}